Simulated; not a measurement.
{"material": "amorphous Ta₀.₈La₀.₂O₂.₃ on 4H-SiC", "family": "amorphous insulators on GaN and silicon carbide", "design": {"channel": "4H-SiC", "host": "Ta", "guest": "La", "share": 0.2, "nitrogen": 0}, "what": "one periodic stack of amorphous Ta₀.₈La₀.₂O₂.₃ and 4H-SiC(0001), with two interfaces", "formula": "La6Ta24C120H24O81Si120", "method": "Quenched from the melt with the learned potential PET-MAD, and partly relaxed in r²SCAN with the channel's inner planes held. The barriers use this stack's line-up, HSE06 edges for the channel, and dielectric-dependent PBE0 edges for the vibrating glass. The channel is two mirrored halves, whose backs are capped with hydrogen and face each other across a gap.", "check_against_measurements": {"summary": "Barriers for holes were compared with 18 photoemission values from three groups, mostly of simple oxides on GaN. A change of insulator within one group's values was 0.63 eV off, against 1.03 eV for predicting no change, but among the metal oxides alone it was hardly better than predicting no change. Barriers for electrons failed the same check (1.6 eV off, no better than no change), and oxynitrides, the interface's own dipole and the other properties are unchecked.", "properties": {"barrier for holes": {"bar": "missed, with an error in a change of 0.63 eV, where 0.5 was allowed and predicting no change gives 1.03", "least_change_taken_as_resolved": "0.65 eV"}}, "failed": {"barrier for electrons": "an error in a change of 1.63 eV, against a bar of 0.50 and 1.60 for predicting no change"}}, "known_limit": "Against 12 measured cases on GaN and SiC, ten of this method's conduction edges were within about 0.8 eV, as often high as low. MgO's was about 3 eV too low, and that of an oxide of Al and Ti 1.5 eV too high. So a change in the barrier for electrons between insulators was no better than predicting none.", "caveats": ["By our own rule, a cell is partly crystallised if its cations' strongest Bragg peak is over half a perfect crystal's. Glassy ones have 0.15 to 0.4 of it, and some lie between.", "The hybrid's gaps of these glasses can miss those of real films by about 2 eV either way. Silica's is 9.9 eV against a measured 8.9 (Afanas'ev and Stesmans, 2000), and MgO's barriers on GaN are 2.3 eV for holes and 0.1 for electrons, against a measured 1.2 and 2.8 (Supardan and colleagues, 2019)."], "quench_ps": 13.8, "partly_crystallised": false, "strongest_bragg_peak_of_the_cations": 0.376, "barriers_ev": {"electrons": 0.568, "holes": 1.984}, "r2scan_gap_at_one_k_point_ev": 2.038, "largest_force_left_ev_angstrom": 0.059, "structure_from_learned_potential": {"lattice_angstrom": [[9.228, 5.328, 0.0], [-9.228, 5.328, 0.0], [0.0, 0.0, 46.006]], "sites_fractional": [["Si", 0.995, 0.5025, 0.5959], ["Si", 0.1629, 0.8344, 0.5956], ["Si", 0.9997, 0.0012, 0.595], ["Si", 0.1699, 0.3321, 0.5978], ["Si", 0.3298, 0.6632, 0.598], ["Si", 0.3356, 0.1717, 0.5944], ["Si", 0.4989, 0.5023, 0.598], ["Si", 0.6726, 0.8378, 0.5962], ["Si", 0.5007, 0.0011, 0.5885], ["Si", 0.6679, 0.3427, 0.5963], ["Si", 0.8348, 0.6717, 0.5955], ["Si", 0.8362, 0.1672, 0.5967], ["C", 0.1661, 0.6684, 0.5829], ["C", 0.3333, 0.0012, 0.5822], ["C", 0.167, 0.167, 0.5818], ["C", 0.3328, 0.5003, 0.5827], ["C", 0.5001, 0.8327, 0.5833], ["C", 0.5012, 0.3373, 0.582], ["C", 0.6662, 0.6687, 0.5827], ["C", 0.8345, 0.0031, 0.5814], ["C", 0.6682, 0.1711, 0.5836], ["C", 0.8323, 0.5038, 0.5812], ["C", 0.9999, 0.8358, 0.581], ["C", 0.0012, 0.3354, 0.5835], ["Si", 0.1661, 0.6662, 0.5415], ["Si", 0.3326, 0.9999, 0.5402], ["Si", 0.1666, 0.1674, 0.541], ["Si", 0.3328, 0.4996, 0.5418], ["Si", 0.4997, 0.832, 0.5408], ["Si", 0.5004, 0.3352, 0.5411], ["Si", 0.6665, 0.6667, 0.5415], ["Si", 0.834, 0.0005, 0.5408], ["Si", 0.6678, 0.1683, 0.5408], ["Si", 0.8331, 0.5011, 0.5408], ["Si", 0.9994, 0.8332, 0.5406], ["Si", 0.0009, 0.3338, 0.5418], ["C", 0.1667, 0.5, 0.5274], ["C", 0.3333, 0.8333, 0.5274], ["C", 0.1667, 1.0, 0.5274], ["C", 0.3333, 0.3333, 0.5274], ["C", 0.5, 0.6667, 0.5274], ["C", 0.5, 0.1667, 0.5274], ["C", 0.6667, 0.5, 0.5274], ["C", 0.8333, 0.8333, 0.5274], ["C", 0.6667, 1.0, 0.5274], ["C", 0.8333, 0.3333, 0.5274], ["C", 0.0, 0.6667, 0.5274], ["C", 0.0, 0.1667, 0.5274], ["Si", 0.1667, 0.5, 0.4862], ["Si", 0.3333, 0.8333, 0.4862], ["Si", 0.1667, 1.0, 0.4862], ["Si", 0.3333, 0.3333, 0.4862], ["Si", 0.5, 0.6667, 0.4862], ["Si", 0.5, 0.1667, 0.4862], ["Si", 0.6667, 0.5, 0.4862], ["Si", 0.8333, 0.8333, 0.4862], ["Si", 0.6667, 1.0, 0.4862], ["Si", 0.8333, 0.3333, 0.4862], ["Si", 0.0, 0.6667, 0.4862], ["Si", 0.0, 0.1667, 0.4862], ["C", 0.1667, 0.6667, 0.4725], ["C", 0.3333, 0.0, 0.4725], ["C", 0.1667, 0.1667, 0.4725], ["C", 0.3333, 0.5, 0.4725], ["C", 0.5, 0.8333, 0.4725], ["C", 0.5, 0.3333, 0.4725], ["C", 0.6667, 0.6667, 0.4725], ["C", 0.8333, 0.0, 0.4725], ["C", 0.6667, 0.1667, 0.4725], ["C", 0.8333, 0.5, 0.4725], ["C", 0.0, 0.8333, 0.4725], ["C", 0.0, 0.3333, 0.4725], ["Si", 0.1667, 0.6667, 0.4315], ["Si", 0.3333, 0.0, 0.4315], ["Si", 0.1667, 0.1667, 0.4315], ["Si", 0.3333, 0.5, 0.4315], ["Si", 0.5, 0.8333, 0.4315], ["Si", 0.5, 0.3333, 0.4315], ["Si", 0.6667, 0.6667, 0.4315], ["Si", 0.8333, 0.0, 0.4315], ["Si", 0.6667, 0.1667, 0.4315], ["Si", 0.8333, 0.5, 0.4315], ["Si", 0.0, 0.8333, 0.4315], ["Si", 0.0, 0.3333, 0.4315], ["C", 1.0, 0.5, 0.4179], ["C", 0.1667, 0.8333, 0.4179], ["C", 0.0, 0.0, 0.4179], ["C", 0.1667, 0.3333, 0.4179], ["C", 0.3333, 0.6667, 0.4179], ["C", 0.3333, 0.1667, 0.4179], ["C", 0.5, 0.5, 0.4179], ["C", 0.6667, 0.8333, 0.4179], ["C", 0.5, 1.0, 0.4179], ["C", 0.6667, 0.3333, 0.4179], ["C", 0.8333, 0.6667, 0.4179], ["C", 0.8333, 0.1667, 0.4179], ["Si", 1.0, 0.5, 0.3767], ["Si", 0.1667, 0.8333, 0.3767], ["Si", 0.0, 0.0, 0.3767], ["Si", 0.1667, 0.3333, 0.3767], ["Si", 0.3333, 0.6667, 0.3767], ["Si", 0.3333, 0.1667, 0.3767], ["Si", 0.5, 0.5, 0.3767], ["Si", 0.6667, 0.8333, 0.3767], ["Si", 0.5, 1.0, 0.3767], ["Si", 0.6667, 0.3333, 0.3767], ["Si", 0.8333, 0.6667, 0.3767], ["Si", 0.8333, 0.1667, 0.3767], ["C", 0.1667, 0.6667, 0.363], ["C", 0.3333, 0.0, 0.363], ["C", 0.1667, 0.1667, 0.363], ["C", 0.3333, 0.5, 0.363], ["C", 0.5, 0.8333, 0.363], ["C", 0.5, 0.3333, 0.363], ["C", 0.6667, 0.6667, 0.363], ["C", 0.8333, 0.0, 0.363], ["C", 0.6667, 0.1667, 0.363], ["C", 0.8333, 0.5, 0.363], ["C", 0.0, 0.8333, 0.363], ["C", 0.0, 0.3333, 0.363], ["H", 0.1667, 0.6667, 0.3398], ["H", 0.3333, 0.0, 0.3398], ["H", 0.1667, 0.1667, 0.3398], ["H", 0.3333, 0.5, 0.3398], ["H", 0.5, 0.8333, 0.3398], ["H", 0.5, 0.3333, 0.3398], ["H", 0.6667, 0.6667, 0.3398], ["H", 0.8333, 0.0, 0.3398], ["H", 0.6667, 0.1667, 0.3398], ["H", 0.8333, 0.5, 0.3398], ["H", 0.0, 0.8333, 0.3398], ["H", 0.0, 0.3333, 0.3398], ["Si", 0.0051, 0.5065, 0.999], ["Si", 0.1749, 0.8385, 0.9992], ["Si", 0.9979, 0.0032, 0.9978], ["Si", 0.1652, 0.3354, 0.9993], ["Si", 0.3334, 0.6686, 0.9996], ["Si", 0.3381, 0.1663, 0.9983], ["Si", 0.5013, 0.5026, 0.0002], ["Si", 0.6687, 0.8342, 0.0012], ["Si", 0.5051, 0.0036, 0.0006], ["Si", 0.6723, 0.3364, 0.001], ["Si", 0.8318, 0.666, 0.9996], ["Si", 0.8337, 0.1684, 0.0005], ["C", 0.1686, 0.6709, 0.0139], ["C", 0.3369, 0.0028, 0.0139], ["C", 0.169, 0.1683, 0.0116], ["C", 0.3323, 0.5001, 0.0131], ["C", 0.5015, 0.8347, 0.0135], ["C", 0.502, 0.3342, 0.0128], ["C", 0.6677, 0.6671, 0.0146], ["C", 0.8349, 0.0023, 0.014], ["C", 0.6694, 0.1694, 0.0143], ["C", 0.8376, 0.5034, 0.0135], ["C", 0.0028, 0.8366, 0.011], ["C", 0.0012, 0.3371, 0.0132], ["Si", 0.1668, 0.6675, 0.0546], ["Si", 0.3336, 0.0004, 0.0547], ["Si", 0.1671, 0.1669, 0.0539], ["Si", 0.3328, 0.4998, 0.0544], ["Si", 0.4999, 0.8334, 0.0546], ["Si", 0.5, 0.3331, 0.0544], ["Si", 0.6668, 0.6665, 0.055], ["Si", 0.8339, 0.0004, 0.0548], ["Si", 0.6671, 0.167, 0.0551], ["Si", 0.8344, 0.5008, 0.0546], ["Si", 0.0006, 0.8341, 0.0537], ["Si", 0.0005, 0.3344, 0.0545], ["C", 0.1667, 0.5, 0.0683], ["C", 0.3333, 0.8333, 0.0683], ["C", 0.1667, 1.0, 0.0683], ["C", 0.3333, 0.3333, 0.0683], ["C", 0.5, 0.6667, 0.0683], ["C", 0.5, 0.1667, 0.0683], ["C", 0.6667, 0.5, 0.0683], ["C", 0.8333, 0.8333, 0.0683], ["C", 0.6667, 1.0, 0.0683], ["C", 0.8333, 0.3333, 0.0683], ["C", 0.0, 0.6667, 0.0683], ["C", 0.0, 0.1667, 0.0683], ["Si", 0.1667, 0.5, 0.1095], ["Si", 0.3333, 0.8333, 0.1095], ["Si", 0.1667, 1.0, 0.1095], ["Si", 0.3333, 0.3333, 0.1095], ["Si", 0.5, 0.6667, 0.1095], ["Si", 0.5, 0.1667, 0.1095], ["Si", 0.6667, 0.5, 0.1095], ["Si", 0.8333, 0.8333, 0.1095], ["Si", 0.6667, 1.0, 0.1095], ["Si", 0.8333, 0.3333, 0.1095], ["Si", 0.0, 0.6667, 0.1095], ["Si", 0.0, 0.1667, 0.1095], ["C", 0.1667, 0.6667, 0.1232], ["C", 0.3333, 0.0, 0.1232], ["C", 0.1667, 0.1667, 0.1232], ["C", 0.3333, 0.5, 0.1232], ["C", 0.5, 0.8333, 0.1232], ["C", 0.5, 0.3333, 0.1232], ["C", 0.6667, 0.6667, 0.1232], ["C", 0.8333, 0.0, 0.1232], ["C", 0.6667, 0.1667, 0.1232], ["C", 0.8333, 0.5, 0.1232], ["C", 0.0, 0.8333, 0.1232], ["C", 0.0, 0.3333, 0.1232], ["Si", 0.1667, 0.6667, 0.1642], ["Si", 0.3333, 0.0, 0.1642], ["Si", 0.1667, 0.1667, 0.1642], ["Si", 0.3333, 0.5, 0.1642], ["Si", 0.5, 0.8333, 0.1642], ["Si", 0.5, 0.3333, 0.1642], ["Si", 0.6667, 0.6667, 0.1642], ["Si", 0.8333, 0.0, 0.1642], ["Si", 0.6667, 0.1667, 0.1642], ["Si", 0.8333, 0.5, 0.1642], ["Si", 0.0, 0.8333, 0.1642], ["Si", 0.0, 0.3333, 0.1642], ["C", 1.0, 0.5, 0.1778], ["C", 0.1667, 0.8333, 0.1778], ["C", 0.0, 0.0, 0.1778], ["C", 0.1667, 0.3333, 0.1778], ["C", 0.3333, 0.6667, 0.1778], ["C", 0.3333, 0.1667, 0.1778], ["C", 0.5, 0.5, 0.1778], ["C", 0.6667, 0.8333, 0.1778], ["C", 0.5, 1.0, 0.1778], ["C", 0.6667, 0.3333, 0.1778], ["C", 0.8333, 0.6667, 0.1778], ["C", 0.8333, 0.1667, 0.1778], ["Si", 1.0, 0.5, 0.2189], ["Si", 0.1667, 0.8333, 0.2189], ["Si", 0.0, 0.0, 0.2189], ["Si", 0.1667, 0.3333, 0.2189], ["Si", 0.3333, 0.6667, 0.2189], ["Si", 0.3333, 0.1667, 0.2189], ["Si", 0.5, 0.5, 0.2189], ["Si", 0.6667, 0.8333, 0.2189], ["Si", 0.5, 1.0, 0.2189], ["Si", 0.6667, 0.3333, 0.2189], ["Si", 0.8333, 0.6667, 0.2189], ["Si", 0.8333, 0.1667, 0.2189], ["C", 0.1667, 0.6667, 0.2326], ["C", 0.3333, 0.0, 0.2326], ["C", 0.1667, 0.1667, 0.2326], ["C", 0.3333, 0.5, 0.2326], ["C", 0.5, 0.8333, 0.2326], ["C", 0.5, 0.3333, 0.2326], ["C", 0.6667, 0.6667, 0.2326], ["C", 0.8333, 0.0, 0.2326], ["C", 0.6667, 0.1667, 0.2326], ["C", 0.8333, 0.5, 0.2326], ["C", 0.0, 0.8333, 0.2326], ["C", 0.0, 0.3333, 0.2326], ["H", 0.1667, 0.6667, 0.2559], ["H", 0.3333, 0.0, 0.2559], ["H", 0.1667, 0.1667, 0.2559], ["H", 0.3333, 0.5, 0.2559], ["H", 0.5, 0.8333, 0.2559], ["H", 0.5, 0.3333, 0.2559], ["H", 0.6667, 0.6667, 0.2559], ["H", 0.8333, 0.0, 0.2559], ["H", 0.6667, 0.1667, 0.2559], ["H", 0.8333, 0.5, 0.2559], ["H", 0.0, 0.8333, 0.2559], ["H", 0.0, 0.3333, 0.2559], ["O", 0.6127, 0.4831, 0.9177], ["O", 0.5726, 0.7301, 0.8539], ["O", 0.8274, 0.4147, 0.8987], ["O", 0.2946, 0.3676, 0.6901], ["Ta", 0.4284, 0.7208, 0.888], ["O", 0.8123, 0.6572, 0.9642], ["Ta", 0.3012, 0.4932, 0.7226], ["Ta", 0.817, 0.0168, 0.6625], ["O", 0.6844, 0.8514, 0.6313], ["O", 0.9122, 0.0814, 0.7509], ["O", 0.5071, 0.5837, 0.7313], ["La", 0.1357, 0.4814, 0.6628], ["O", 0.1661, 0.0347, 0.678], ["O", 0.175, 0.3208, 0.633], ["O", 0.0144, 0.361, 0.7909], ["O", 0.7172, 0.8283, 0.7513], ["Ta", 0.8023, 0.2574, 0.7962], ["O", 0.8588, 0.8673, 0.6767], ["O", 0.3079, 0.5611, 0.7638], ["Ta", 0.9626, 0.2502, 0.7289], ["O", 0.0341, 0.2725, 0.8515], ["Ta", 0.2941, 0.143, 0.7699], ["O", 0.319, 0.4898, 0.8192], ["O", 0.9154, 0.2334, 0.9065], ["O", 0.5109, 0.0155, 0.9653], ["O", 0.5248, 0.0069, 0.8324], ["Ta", 0.6816, 0.359, 0.9254], ["O", 0.2791, 0.0367, 0.9053], ["O", 0.987, 0.6842, 0.6763], ["O", 0.342, 0.633, 0.6943], ["Ta", 0.0202, 0.8574, 0.6591], ["O", 0.5036, 0.5102, 0.965], ["O", 0.5673, 0.8372, 0.8039], ["O", 0.3168, 0.6626, 0.965], ["Ta", 0.4571, 0.9377, 0.7915], ["O", 0.1594, 0.3015, 0.7444], ["O", 0.1112, 0.9897, 0.7548], ["O", 0.934, 0.174, 0.6904], ["O", 0.0617, 0.7114, 0.9135], ["La", 0.5643, 0.6731, 0.6709], ["O", 0.8194, 0.3788, 0.6868], ["O", 0.3133, 0.7112, 0.8566], ["O", 0.8413, 0.9758, 0.8596], ["O", 0.9708, 0.6539, 0.8166], ["O", 0.124, 0.177, 0.7989], ["Ta", 0.4935, 0.5167, 0.8398], ["Ta", 0.2071, 0.3821, 0.788], ["O", 0.7401, 0.4097, 0.7903], ["Ta", 0.1706, 0.6581, 0.9356], ["O", 0.0951, 0.449, 0.7147], ["Ta", 0.8092, 0.5036, 0.6608], ["Ta", 0.3704, 0.0064, 0.9372], ["O", 0.6839, 0.5311, 0.6846], ["O", 0.5431, 0.1748, 0.9143], ["O", 0.1468, 0.3277, 0.9624], ["O", 0.8291, 0.2901, 0.7472], ["Ta", 0.6795, 0.6906, 0.9398], ["O", 0.3282, 0.6581, 0.6329], ["Ta", 0.6543, 0.9285, 0.8434], ["La", 0.0323, 0.9024, 0.8945], ["O", 0.3521, 0.0564, 0.7983], ["Ta", 0.3133, 0.2237, 0.6674], ["O", 0.8488, 0.6832, 0.6312], ["Ta", 0.0037, 0.0972, 0.8342], ["La", 0.6459, 0.3514, 0.7233], ["O", 0.4626, 0.8418, 0.7571], ["Ta", 0.9231, 0.3464, 0.8705], ["O", 0.9891, 0.9922, 0.6305], ["O", 0.5105, 0.6694, 0.9203], ["O", 0.6829, 0.366, 0.6312], ["O", 0.3424, 0.1746, 0.6295], ["O", 0.4499, 0.3278, 0.8432], ["O", 0.6914, 0.3426, 0.9655], ["O", 0.8314, 0.1533, 0.632], ["O", 0.9772, 0.5048, 0.6311], ["O", 0.0203, 0.526, 0.9633], ["O", 0.3465, 0.1518, 0.9625], ["Ta", 0.9155, 0.9128, 0.7671], ["O", 0.046, 0.5319, 0.8596], ["O", 0.4213, 0.1705, 0.7414], ["O", 0.1721, 0.8635, 0.8551], ["O", 0.8046, 0.8075, 0.9126], ["O", 0.4704, 0.2435, 0.6846], ["O", 0.5905, 0.6057, 0.7951], ["O", 0.6498, 0.9383, 0.6811], ["O", 0.2052, 0.8504, 0.9628], ["Ta", 0.5383, 0.7106, 0.7667], ["O", 0.2674, 0.7752, 0.8022], ["O", 0.9871, 0.0182, 0.9622], ["O", 0.4008, 0.5112, 0.876], ["O", 0.1407, 0.0795, 0.8541], ["O", 0.2283, 0.5583, 0.9096], ["O", 0.8592, 0.7081, 0.7672], ["O", 0.5728, 0.9263, 0.8809], ["O", 0.9103, 0.9142, 0.8069], ["O", 0.6226, 0.1222, 0.7799], ["O", 0.8419, 0.1709, 0.9652], ["La", 0.3892, 0.1014, 0.8573], ["O", 0.1264, 0.1729, 0.9139], ["O", 0.7022, 0.5777, 0.8399], ["Ta", 0.9904, 0.1771, 0.9387], ["Ta", 0.1534, 0.7075, 0.8361], ["O", 0.3588, 0.8346, 0.918], ["O", 0.5001, 0.504, 0.6329], ["O", 0.6767, 0.8272, 0.966], ["O", 0.367, 0.3408, 0.7776], ["La", 0.3426, 0.4027, 0.9228], ["Ta", 0.7857, 0.5942, 0.8025], ["O", 0.1532, 0.8527, 0.6304], ["O", 0.8081, 0.0954, 0.8145], ["O", 0.7906, 0.2956, 0.8394]]}, "structure_after_r2scan": {"lattice_angstrom": [[9.228, 5.328, 0.0], [-9.228, 5.328, 0.0], [0.0, 0.0, 46.006]], "sites_fractional": [["Si", 0.9939, 0.4985, 0.5954], ["Si", 0.1616, 0.8307, 0.5952], ["Si", 0.9991, 0.9986, 0.5959], ["Si", 0.1652, 0.3346, 0.5977], ["Si", 0.3289, 0.6628, 0.5981], ["Si", 0.334, 0.1702, 0.596], ["Si", 0.4986, 0.5015, 0.597], ["Si", 0.6715, 0.8339, 0.5956], ["Si", 0.4995, 0.999, 0.589], ["Si", 0.6661, 0.3375, 0.5956], ["Si", 0.8326, 0.667, 0.5954], ["Si", 0.8343, 0.1635, 0.5966], ["C", 0.1647, 0.6657, 0.5826], ["C", 0.3319, 1.0, 0.5827], ["C", 0.1662, 0.1669, 0.5831], ["C", 0.3319, 0.4998, 0.5826], ["C", 0.4995, 0.8313, 0.5832], ["C", 0.4989, 0.3339, 0.5823], ["C", 0.6661, 0.6664, 0.582], ["C", 0.8345, 0.0005, 0.5815], ["C", 0.6671, 0.1679, 0.5831], ["C", 0.8309, 0.5006, 0.5811], ["C", 0.9983, 0.8333, 0.5813], ["C", 0.9973, 0.3323, 0.5827], ["Si", 0.1658, 0.6655, 0.5415], ["Si", 0.3325, 1.0, 0.5404], ["Si", 0.1666, 0.1674, 0.5416], ["Si", 0.3325, 0.4996, 0.5418], ["Si", 0.4997, 0.8319, 0.5408], ["Si", 0.4996, 0.3342, 0.5413], ["Si", 0.6668, 0.6665, 0.5412], ["Si", 0.8343, 0.0001, 0.541], ["Si", 0.6675, 0.1675, 0.5406], ["Si", 0.8328, 0.5006, 0.5408], ["Si", 0.9989, 0.8327, 0.5408], ["Si", 0.9999, 0.3329, 0.5416], ["C", 0.1667, 0.5, 0.5274], ["C", 0.3333, 0.8333, 0.5274], ["C", 0.1667, 1.0, 0.5274], ["C", 0.3333, 0.3333, 0.5274], ["C", 0.5, 0.6667, 0.5274], ["C", 0.5, 0.1667, 0.5274], ["C", 0.6667, 0.5, 0.5274], ["C", 0.8333, 0.8333, 0.5274], ["C", 0.6667, 1.0, 0.5274], ["C", 0.8333, 0.3333, 0.5274], ["C", 0.0, 0.6667, 0.5274], ["C", 0.0, 0.1667, 0.5274], ["Si", 0.1667, 0.5, 0.4862], ["Si", 0.3333, 0.8333, 0.4862], ["Si", 0.1667, 1.0, 0.4862], ["Si", 0.3333, 0.3333, 0.4862], ["Si", 0.5, 0.6667, 0.4862], ["Si", 0.5, 0.1667, 0.4862], ["Si", 0.6667, 0.5, 0.4862], ["Si", 0.8333, 0.8333, 0.4862], ["Si", 0.6667, 1.0, 0.4862], ["Si", 0.8333, 0.3333, 0.4862], ["Si", 0.0, 0.6667, 0.4862], ["Si", 0.0, 0.1667, 0.4862], ["C", 0.1667, 0.6667, 0.4725], ["C", 0.3333, 0.0, 0.4725], ["C", 0.1667, 0.1667, 0.4725], ["C", 0.3333, 0.5, 0.4725], ["C", 0.5, 0.8333, 0.4725], ["C", 0.5, 0.3333, 0.4725], ["C", 0.6667, 0.6667, 0.4725], ["C", 0.8333, 0.0, 0.4725], ["C", 0.6667, 0.1667, 0.4725], ["C", 0.8333, 0.5, 0.4725], ["C", 0.0, 0.8333, 0.4725], ["C", 0.0, 0.3333, 0.4725], ["Si", 0.1667, 0.6667, 0.4315], ["Si", 0.3333, 0.0, 0.4315], ["Si", 0.1667, 0.1667, 0.4315], ["Si", 0.3333, 0.5, 0.4315], ["Si", 0.5, 0.8333, 0.4315], ["Si", 0.5, 0.3333, 0.4315], ["Si", 0.6667, 0.6667, 0.4315], ["Si", 0.8333, 0.0, 0.4315], ["Si", 0.6667, 0.1667, 0.4315], ["Si", 0.8333, 0.5, 0.4315], ["Si", 0.0, 0.8333, 0.4315], ["Si", 0.0, 0.3333, 0.4315], ["C", 1.0, 0.5, 0.4179], ["C", 0.1667, 0.8333, 0.4179], ["C", 0.0, 0.0, 0.4179], ["C", 0.1667, 0.3333, 0.4179], ["C", 0.3333, 0.6667, 0.4179], ["C", 0.3333, 0.1667, 0.4179], ["C", 0.5, 0.5, 0.4179], ["C", 0.6667, 0.8333, 0.4179], ["C", 0.5, 1.0, 0.4179], ["C", 0.6667, 0.3333, 0.4179], ["C", 0.8333, 0.6667, 0.4179], ["C", 0.8333, 0.1667, 0.4179], ["Si", 1.0, 0.5, 0.3767], ["Si", 0.1667, 0.8333, 0.3767], ["Si", 0.0, 0.0, 0.3767], ["Si", 0.1667, 0.3333, 0.3767], ["Si", 0.3333, 0.6667, 0.3767], ["Si", 0.3333, 0.1667, 0.3767], ["Si", 0.5, 0.5, 0.3767], ["Si", 0.6667, 0.8333, 0.3767], ["Si", 0.5, 1.0, 0.3767], ["Si", 0.6667, 0.3333, 0.3767], ["Si", 0.8333, 0.6667, 0.3767], ["Si", 0.8333, 0.1667, 0.3767], ["C", 0.1667, 0.6667, 0.363], ["C", 0.3333, 0.0, 0.363], ["C", 0.1667, 0.1667, 0.363], ["C", 0.3333, 0.5, 0.363], ["C", 0.5, 0.8333, 0.363], ["C", 0.5, 0.3333, 0.363], ["C", 0.6667, 0.6667, 0.363], ["C", 0.8333, 0.0, 0.363], ["C", 0.6667, 0.1667, 0.363], ["C", 0.8333, 0.5, 0.363], ["C", 0.0, 0.8333, 0.363], ["C", 0.0, 0.3333, 0.363], ["H", 0.1667, 0.6667, 0.3398], ["H", 0.3333, 0.0, 0.3398], ["H", 0.1667, 0.1667, 0.3398], ["H", 0.3333, 0.5, 0.3398], ["H", 0.5, 0.8333, 0.3398], ["H", 0.5, 0.3333, 0.3398], ["H", 0.6667, 0.6667, 0.3398], ["H", 0.8333, 0.0, 0.3398], ["H", 0.6667, 0.1667, 0.3398], ["H", 0.8333, 0.5, 0.3398], ["H", 0.0, 0.8333, 0.3398], ["H", 0.0, 0.3333, 0.3398], ["Si", 0.0034, 0.503, 0.9996], ["Si", 0.172, 0.8345, 0.9996], ["Si", 0.997, 0.9993, 0.9991], ["Si", 0.1636, 0.3318, 0.9993], ["Si", 0.332, 0.6657, 0.0001], ["Si", 0.3348, 0.1627, 0.9988], ["Si", 0.5007, 0.5006, 0.0003], ["Si", 0.6665, 0.8317, 0.0019], ["Si", 0.5034, 0.0005, 0.0002], ["Si", 0.6712, 0.334, 0.0005], ["Si", 0.8311, 0.6645, 0.0], ["Si", 0.834, 0.1663, 0.0001], ["C", 0.1672, 0.6682, 0.0141], ["C", 0.3354, 0.9998, 0.0138], ["C", 0.1676, 0.1658, 0.0121], ["C", 0.3315, 0.4974, 0.013], ["C", 0.4998, 0.8327, 0.0137], ["C", 0.5009, 0.3317, 0.0125], ["C", 0.6667, 0.6652, 0.0149], ["C", 0.8334, 0.9999, 0.0142], ["C", 0.6685, 0.1669, 0.0137], ["C", 0.8359, 0.5009, 0.0135], ["C", 0.0018, 0.8335, 0.0117], ["C", 0.0005, 0.3346, 0.0133], ["Si", 0.1665, 0.6671, 0.0547], ["Si", 0.3335, 0.9998, 0.0547], ["Si", 0.167, 0.1666, 0.054], ["Si", 0.3325, 0.4992, 0.0544], ["Si", 0.4996, 0.8332, 0.0547], ["Si", 0.4999, 0.3327, 0.0542], ["Si", 0.6665, 0.6661, 0.0551], ["Si", 0.8335, 0.0001, 0.0548], ["Si", 0.667, 0.1665, 0.0547], ["Si", 0.8339, 0.5002, 0.0546], ["Si", 0.0004, 0.8334, 0.054], ["Si", 0.0002, 0.3338, 0.0545], ["C", 0.1667, 0.5, 0.0683], ["C", 0.3333, 0.8333, 0.0683], ["C", 0.1667, 1.0, 0.0683], ["C", 0.3333, 0.3333, 0.0683], ["C", 0.5, 0.6667, 0.0683], ["C", 0.5, 0.1667, 0.0683], ["C", 0.6667, 0.5, 0.0683], ["C", 0.8333, 0.8333, 0.0683], ["C", 0.6667, 1.0, 0.0683], ["C", 0.8333, 0.3333, 0.0683], ["C", 0.0, 0.6667, 0.0683], ["C", 0.0, 0.1667, 0.0683], ["Si", 0.1667, 0.5, 0.1095], ["Si", 0.3333, 0.8333, 0.1095], ["Si", 0.1667, 1.0, 0.1095], ["Si", 0.3333, 0.3333, 0.1095], ["Si", 0.5, 0.6667, 0.1095], ["Si", 0.5, 0.1667, 0.1095], ["Si", 0.6667, 0.5, 0.1095], ["Si", 0.8333, 0.8333, 0.1095], ["Si", 0.6667, 1.0, 0.1095], ["Si", 0.8333, 0.3333, 0.1095], ["Si", 0.0, 0.6667, 0.1095], ["Si", 0.0, 0.1667, 0.1095], ["C", 0.1667, 0.6667, 0.1232], ["C", 0.3333, 0.0, 0.1232], ["C", 0.1667, 0.1667, 0.1232], ["C", 0.3333, 0.5, 0.1232], ["C", 0.5, 0.8333, 0.1232], ["C", 0.5, 0.3333, 0.1232], ["C", 0.6667, 0.6667, 0.1232], ["C", 0.8333, 0.0, 0.1232], ["C", 0.6667, 0.1667, 0.1232], ["C", 0.8333, 0.5, 0.1232], ["C", 0.0, 0.8333, 0.1232], ["C", 0.0, 0.3333, 0.1232], ["Si", 0.1667, 0.6667, 0.1642], ["Si", 0.3333, 0.0, 0.1642], ["Si", 0.1667, 0.1667, 0.1642], ["Si", 0.3333, 0.5, 0.1642], ["Si", 0.5, 0.8333, 0.1642], ["Si", 0.5, 0.3333, 0.1642], ["Si", 0.6667, 0.6667, 0.1642], ["Si", 0.8333, 0.0, 0.1642], ["Si", 0.6667, 0.1667, 0.1642], ["Si", 0.8333, 0.5, 0.1642], ["Si", 0.0, 0.8333, 0.1642], ["Si", 0.0, 0.3333, 0.1642], ["C", 1.0, 0.5, 0.1778], ["C", 0.1667, 0.8333, 0.1778], ["C", 0.0, 0.0, 0.1778], ["C", 0.1667, 0.3333, 0.1778], ["C", 0.3333, 0.6667, 0.1778], ["C", 0.3333, 0.1667, 0.1778], ["C", 0.5, 0.5, 0.1778], ["C", 0.6667, 0.8333, 0.1778], ["C", 0.5, 1.0, 0.1778], ["C", 0.6667, 0.3333, 0.1778], ["C", 0.8333, 0.6667, 0.1778], ["C", 0.8333, 0.1667, 0.1778], ["Si", 1.0, 0.5, 0.2189], ["Si", 0.1667, 0.8333, 0.2189], ["Si", 0.0, 0.0, 0.2189], ["Si", 0.1667, 0.3333, 0.2189], ["Si", 0.3333, 0.6667, 0.2189], ["Si", 0.3333, 0.1667, 0.2189], ["Si", 0.5, 0.5, 0.2189], ["Si", 0.6667, 0.8333, 0.2189], ["Si", 0.5, 1.0, 0.2189], ["Si", 0.6667, 0.3333, 0.2189], ["Si", 0.8333, 0.6667, 0.2189], ["Si", 0.8333, 0.1667, 0.2189], ["C", 0.1667, 0.6667, 0.2326], ["C", 0.3333, 0.0, 0.2326], ["C", 0.1667, 0.1667, 0.2326], ["C", 0.3333, 0.5, 0.2326], ["C", 0.5, 0.8333, 0.2326], ["C", 0.5, 0.3333, 0.2326], ["C", 0.6667, 0.6667, 0.2326], ["C", 0.8333, 0.0, 0.2326], ["C", 0.6667, 0.1667, 0.2326], ["C", 0.8333, 0.5, 0.2326], ["C", 0.0, 0.8333, 0.2326], ["C", 0.0, 0.3333, 0.2326], ["H", 0.1667, 0.6667, 0.2559], ["H", 0.3333, 0.0, 0.2559], ["H", 0.1667, 0.1667, 0.2559], ["H", 0.3333, 0.5, 0.2559], ["H", 0.5, 0.8333, 0.2559], ["H", 0.5, 0.3333, 0.2559], ["H", 0.6667, 0.6667, 0.2559], ["H", 0.8333, 0.0, 0.2559], ["H", 0.6667, 0.1667, 0.2559], ["H", 0.8333, 0.5, 0.2559], ["H", 0.0, 0.8333, 0.2559], ["H", 0.0, 0.3333, 0.2559], ["O", 0.6322, 0.4943, 0.9174], ["O", 0.5607, 0.7045, 0.8545], ["O", 0.8126, 0.3766, 0.8965], ["O", 0.3266, 0.3105, 0.6921], ["Ta", 0.4155, 0.7055, 0.8891], ["O", 0.8138, 0.6594, 0.9647], ["Ta", 0.3117, 0.435, 0.7217], ["Ta", 0.8153, 0.003, 0.661], ["O", 0.6864, 0.8401, 0.6307], ["O", 0.9015, 0.0391, 0.7506], ["O", 0.5069, 0.5318, 0.7352], ["La", 0.1415, 0.4918, 0.6642], ["O", 0.1723, 0.9842, 0.6812], ["O", 0.1568, 0.3364, 0.6326], ["O", 0.0031, 0.316, 0.7875], ["O", 0.6992, 0.7885, 0.751], ["Ta", 0.7899, 0.2175, 0.7934], ["O", 0.8562, 0.8499, 0.6767], ["O", 0.3009, 0.5123, 0.7627], ["Ta", 0.9659, 0.212, 0.7296], ["O", 0.0207, 0.2348, 0.8485], ["Ta", 0.2701, 0.1132, 0.766], ["O", 0.3016, 0.4588, 0.8208], ["O", 0.9111, 0.2024, 0.9048], ["O", 0.5045, 0.0081, 0.9647], ["O", 0.5066, 0.9776, 0.8291], ["Ta", 0.6807, 0.3539, 0.9246], ["O", 0.2592, 0.0032, 0.9045], ["O", 0.9835, 0.6627, 0.6762], ["O", 0.3563, 0.578, 0.6937], ["Ta", 0.0134, 0.8343, 0.659], ["O", 0.506, 0.5093, 0.965], ["O", 0.5474, 0.801, 0.8033], ["O", 0.3146, 0.6587, 0.9654], ["Ta", 0.4381, 0.9029, 0.7891], ["O", 0.167, 0.2447, 0.7443], ["O", 0.0913, 0.9407, 0.7534], ["O", 0.9345, 0.1434, 0.6913], ["O", 0.046, 0.6857, 0.9139], ["La", 0.5802, 0.6583, 0.6699], ["O", 0.8363, 0.3644, 0.6851], ["O", 0.3045, 0.6911, 0.8564], ["O", 0.8239, 0.9384, 0.8576], ["O", 0.9495, 0.6081, 0.8172], ["O", 0.1063, 0.1346, 0.7972], ["Ta", 0.4782, 0.4881, 0.8418], ["Ta", 0.2023, 0.3473, 0.789], ["O", 0.7234, 0.3666, 0.7894], ["Ta", 0.1671, 0.6483, 0.9363], ["O", 0.1115, 0.4066, 0.7161], ["Ta", 0.8087, 0.4806, 0.6599], ["Ta", 0.3604, 0.0013, 0.9379], ["O", 0.6765, 0.4936, 0.6848], ["O", 0.5205, 0.177, 0.9152], ["O", 0.1456, 0.3176, 0.9624], ["O", 0.8262, 0.254, 0.7453], ["Ta", 0.6826, 0.6938, 0.9404], ["O", 0.325, 0.6619, 0.6329], ["Ta", 0.637, 0.8983, 0.8422], ["La", 0.0142, 0.8662, 0.8925], ["O", 0.3347, 0.0184, 0.7914], ["Ta", 0.3385, 0.1625, 0.6724], ["O", 0.8437, 0.6693, 0.6315], ["Ta", 0.9867, 0.0578, 0.8323], ["La", 0.6505, 0.3133, 0.7223], ["O", 0.4424, 0.7963, 0.7562], ["Ta", 0.9115, 0.3081, 0.8689], ["O", 0.9886, 0.9838, 0.6317], ["O", 0.5153, 0.6656, 0.9192], ["O", 0.6774, 0.349, 0.6308], ["O", 0.3392, 0.1683, 0.6318], ["O", 0.4272, 0.2984, 0.8489], ["O", 0.6896, 0.3384, 0.9648], ["O", 0.8245, 0.1421, 0.6319], ["O", 0.9752, 0.4961, 0.6307], ["O", 0.0183, 0.5194, 0.9639], ["O", 0.3369, 0.1437, 0.9627], ["Ta", 0.8979, 0.8649, 0.7661], ["O", 0.041, 0.4941, 0.8591], ["O", 0.399, 0.1619, 0.7365], ["O", 0.1524, 0.8262, 0.8532], ["O", 0.8151, 0.8335, 0.9166], ["O", 0.5033, 0.1705, 0.6832], ["O", 0.5741, 0.5716, 0.7973], ["O", 0.6489, 0.9245, 0.68], ["O", 0.1984, 0.8432, 0.9629], ["Ta", 0.5226, 0.6716, 0.7677], ["O", 0.2502, 0.7379, 0.8011], ["O", 0.9876, 0.0089, 0.9635], ["O", 0.3867, 0.4937, 0.8775], ["O", 0.123, 0.0419, 0.8532], ["O", 0.2256, 0.5472, 0.911], ["O", 0.835, 0.6581, 0.7671], ["O", 0.5591, 0.9114, 0.8789], ["O", 0.894, 0.87, 0.806], ["O", 0.6108, 0.0836, 0.7763], ["O", 0.8464, 0.1682, 0.9648], ["La", 0.3706, 0.0656, 0.8567], ["O", 0.1368, 0.1696, 0.9153], ["O", 0.6832, 0.5355, 0.8408], ["Ta", 0.9897, 0.1585, 0.9389], ["Ta", 0.1394, 0.6702, 0.8352], ["O", 0.3518, 0.8229, 0.9181], ["O", 0.506, 0.5071, 0.6318], ["O", 0.6688, 0.8221, 0.9666], ["O", 0.3575, 0.3004, 0.7836], ["La", 0.3448, 0.3915, 0.924], ["Ta", 0.7656, 0.5494, 0.8029], ["O", 0.1507, 0.8414, 0.6302], ["O", 0.7918, 0.0559, 0.8121], ["O", 0.7818, 0.2583, 0.8372]]}, "definitions": "The barrier for holes is the channel's valence edge less the insulator's, and that for electrons is the insulator's conduction edge less the channel's. By our own rule, the glass's valence edge passes over one filled level for every 20 anions, which in oxides usually puts it 0.2 to 0.7 eV under the highest, and with nitrogen can put it further. Its conduction edge passes over up to as many empty levels that are spread over fewer than ten atoms.", "run_times": ["r²SCAN and HSE06 on the channel's crystal (8 atoms): 8 s on 16 vCPUs (Intel Xeon).", "melt, quench and vibrations of the glass with PET-MAD, 6 runs (99 atoms): 1,501 to 2,446 s each on 4 vCPUs (AMD EPYC).", "r²SCAN relaxation of the glass in the DFT code, 6 runs (99 atoms): 170 to 598 s each on 16 vCPUs (AMD EPYC, Intel Xeon).", "levels of the glass in the DFT code, once with HSE06 and twice with dielectric-dependent PBE0, 6 runs (99 atoms): 294 to 474 s each on 16 vCPUs (AMD EPYC, Intel Xeon).", "melt and quench of the insulator on the channel with PET-MAD, 10 runs (279 atoms): 674 to 2,924 s each on 16 vCPUs (AMD EPYC, Intel Xeon).", "r²SCAN relaxation of the stack in the DFT code, 10 runs (375 atoms): 217 to 398 s each on 16 vCPUs (AMD EPYC, Intel Xeon)."]}